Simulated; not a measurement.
{"formula": "Ta2O5", "space_group": "C2/c", "property": "point defect", "of": {"defect": "Ir on Ta's site"}, "method": {"name": "r²SCAN supercell at one k-point, searched from several starting structures in PBEsol, relaxed in VASP, given its energies by single points in our DFT code, corrected for its size, and set against HSE06's band edges, with VASP's changes of energy in a larger supercell of 168 atoms", "program": "VASP 6.6.1 for the supercells' structures, with our DFT code for their energies, our DFT code for the band edges and the permittivity, and pydefect 0.10.1 for the correction", "known_error": "Twenty-nine levels of Ti to Cu, nearly all in tetrahedral semiconductors, were 0.2 eV from measured ones on average, but both in gaps of over 3.5 eV were 0.8 too high; formation energies were 0.5 eV off for Schottky and Frenkel pairs, nearly all in halides, and a like calculation of neutral oxygen vacancies was 0.8 eV off; those tests had no larger supercell and no 4d or 5d guest. All those tests but the oxygen vacancies' had VASP's energies for the supercells, and not our DFT code's. The cells weren't relaxed again in our DFT code, which would usually change the energies only slightly. A capture's relaxation and emission peak are more sensitive to that."}, "notes": ["Charges from +4 to −4 were calculated, in a supercell of 70 atoms whose images lie 9.7 Å apart. There, at one mean-value k-point, away from Γ, VASP relaxed 98 defect structures with PBEsol, and then, with r²SCAN, the best at each charge that the defect held. A relaxation stops, often at its first step in the second functional, once it is predicted to gain under 4 meV more in the first or 8 meV in the second, and that gain is counted. One that runs out of steps may have up to 50 meV left. The size correction (after Kumagai and Oba) uses a static permittivity of 20 to 47 by axis.", "Where Ir has a partly filled d or f shell, its levels are less sure, since r²SCAN misplaces such a shell.", "Spin–orbit coupling is left out, though it is strong in the 5d shell of Ir, so any level or spin that involves that shell is less sure.", "The remaining notes are on the crystal's structure and ground state.", "In a wide-gap oxide of Ti, V, Nb, Ta, Mo or W, the gap in r²SCAN is typically 0 to 15% below the measured edge of absorption, by our tests."], "caution": "Some of these results are doubtful; see the notes after them.", "structure": {"cell": {"a": 12.82, "b": 4.867, "c": 5.534, "beta": 103.83}, "sites": [["Ta", "8f", 0.1403, 0.2463, 0.2653], ["O", "4e", 0, 0.1032, 0.25], ["O", "8f", 0.1103, 0.4452, 0.975], ["O", "8f", 0.2049, 0.0707, 0.6276]], "relaxed_in": "r²SCAN", "starting_structure": "a calculated one from the Open Quantum Materials Database"}, "values": {"host_band_gap_eV": 4.69, "stable_charges": null, "transition_levels": [{"charges": "+4/+3", "above_valence_band_eV": null, "below_conduction_band_eV": null}, {"charges": "+3/+2", "above_valence_band_eV": null, "below_conduction_band_eV": null}, {"charges": "+2/+1", "above_valence_band_eV": null, "below_conduction_band_eV": null}, {"charges": "+1/0", "above_valence_band_eV": 1.88, "below_conduction_band_eV": 2.81}, {"charges": "0/-1", "above_valence_band_eV": 2.38, "below_conduction_band_eV": 2.31}, {"charges": "-1/-2", "above_valence_band_eV": 2.81, "below_conduction_band_eV": 1.88}], "formation_energy_with_fermi_level_at_valence_band_top_eV": {"+4": null, "+3": null, "+2": null, "+1": -0.27, "0": 1.61, "-1": 3.99, "-2": 6.81, "-4": 16.85}, "formation_energy_with_fermi_level_in_mid_gap_eV": 1.61, "growth_for_these_energies": {"favours_the_defect": "most", "chemical_potentials_from_elements_at_0_K_eV": {"Ir": -0.65, "Ta": -8.07}, "in_equilibrium_with": ["O₂ gas at 1000 K and 1 bar", "solid IrO₂ from the Materials Project"]}, "unpaired_electrons": {"+4": 0, "+3": 1, "+2": 2, "+1": 3, "0": 2, "-1": 1, "-2": 0}, "capture_of_a_carrier": {"charge_before": -1, "captures": "hole", "zero_phonon_line_eV": 2.38, "relaxation_energy_eV": 0.72, "mean_phonon_energy_meV": 76, "huang_rhys_factor": 9.5, "classical_barrier_to_nonradiative_capture_eV": 0.96, "emission_peak_if_radiative_eV": 1.66, "emission_width_at_300_K_eV": 0.58}}, "ground_state": {"method": "r²SCAN", "program": "our DFT code", "energy_above_hull_meV_per_atom": 0, "magnetic_order": "none"}, "notes_on_the_results": {"notes": ["Aligned by the mean electrostatic potential, HSE06's valence-band top lies 0.72 eV below r²SCAN's, and its conduction-band bottom 0.33 eV above r²SCAN's, whose gap is 3.64 eV with the supercell's settings. These values leave out spin–orbit coupling, which narrows the ground state's gap by 0.04 eV. Unless it is said below, a deep level stays put while those edges move, so its depth changes by that edge's shift.", "The formation energies and levels are from single points in our DFT code with r²SCAN, at the same k-point, on the structures that VASP relaxed: the perfect cell's and the defect's at charges of +4, +3, +2, +1, 0, −1, −2, −3 and −4. The elements' energies are our DFT code's too, as the chemical potentials are. The structures, the spins, the orbitals that decide which states count, the changes in the larger supercell and the relaxation that follows a capture are VASP's. So are r²SCAN's own gap and band edges above, and the energy by which the perfect crystal traps a carrier, which therefore compares only roughly with the energies here.", "With r²SCAN, VASP also relaxed the states that are stable or nearly so in a larger supercell, of 168 atoms whose images lie 12.8 Å apart, and corrected them likewise. That changed their energies by +0.44 eV at +4, +0.25 eV at +3, +0.10 eV at +2, +0.01 eV at +1, +0.02 eV at 0, +0.04 eV at −1 and +0.11 eV at −2. The results include those changes, while the structures, the relaxation that follows a capture and any other state's energy are the first cell's. Counting from the valence-band top, the first cell alone gave (+4/+3) at 0.69 eV; (+3/+2) at 0.98 eV; (+2/+1) at 1.17 eV; (+1/0) at 1.88 eV; (0/−1) at 2.36 eV; (−1/−2) at 2.74 eV. Not all of that is settled. A still larger cell might move (+4/+3) and (+3/+2) by up to as much again, either way.", "At a charge of −2, it has 6 O at 1.97 to 2.09 Å, where Ta had 6 O at 1.84 to 2.15 Å. At a charge of −1, with one unpaired electron and 66% of the atoms' spin on one Ir, it has 6 O at 1.93 to 2.06 Å, where Ta had 6 O at 1.84 to 2.15 Å. At a charge of 0, with two unpaired electrons and 81% of the atoms' spin on one Ir and one O, it has 6 O at 1.83 to 2.03 Å, where Ta had 6 O at 1.84 to 2.15 Å. At a charge of +1, with three unpaired electrons and 51% of the atoms' spin on one Ir, it has 6 O at 1.84 to 2.03 Å, where Ta had 6 O at 1.84 to 2.15 Å. At a charge of +2, with two unpaired electrons and 70% of the atoms' spin on one Ir and one O, it has 6 O at 1.82 to 1.99 Å, where Ta had 6 O at 1.84 to 2.15 Å.", "At a charge of −4 it or the atoms near it can rearrange, but the best such structure that was found seems to miss being stable by 0.66 eV (which isn't settled) where it comes nearest: it has 3 O at 1.91 to 1.96 Å, where Ta had 6 O at 1.84 to 2.15 Å (of which 3 O are now 2.75 to 3.25 Å away), and lies 1.0 Å off the site, and one O atom has moved 0.8 Å away from the defect's site.", "At a charge of −1 the defect can capture a hole from the valence-band top, which frees 2.38 eV. The atoms then move, by 2.3 amu^½ Å in mass-weighted distance, and give 0.72 eV to phonons, so the emission peaks at 1.66 eV. Of that relaxation, 0.30 eV is the correction for the cell's size, mostly for the ions' polarisation beyond it. The motion and its forces are only those within the cell. By the forces that set off that motion, the phonons' mean energy is 76 meV, and so the Huang–Rhys factor is 9.5. That makes the band 0.55 eV wide at half its height in the cold, and 0.58 eV at 300 K. The two states' parabolas cross 0.96 eV up, which is the classical barrier to capture without light. Any error in HSE06's gap passes into these energies. Stiff modes rule the phonons' mean energy, so the Huang–Rhys factor is a lower bound. This isn't the light of a transition within Ir's own d or f shells, which wasn't calculated. The hole is taken from its band's edge, though by this method it first traps itself in this crystal, by 0.51 eV, which would lower the zero-phonon line by as much. In our tests in GaN, this method's emission peaks were 0.15 to 0.9 eV too low.", "This method gives each carrier all of its band edge's move from r²SCAN to HSE06, or none of it, though a carrier may really take a part. Carriers that several atoms near the defect share, or that spread widely only in the larger supercell, are given none, which may leave the calculated state too low at a charge of +4, +3, +2 and +1. So the energy at a charge of +4, +3 or +2 turns on that, and isn't settled. That leaves the list of stable charges and the levels (+4/+3), (+3/+2) and (+2/+1) unsettled.", "These numbers aren't settled, and are only for information. The charges that came out stable are +4, +3, +2, +1, 0, −1 and −2. With the Fermi level at the valence-band top, the formation energy came out at −2.68 eV at a charge of +4, −2.18 eV at +3 and −1.36 eV at +2. Counted from the valence-band top, the runs put the level (+4/+3) at 0.50 eV, the level (+3/+2) at 0.82 eV and the level (+2/+1) at 1.09 eV.", "With the Fermi level at the valence-band top, the formation energy is 12.86 eV at a charge of −3. By these runs that charge is never stable, and in a larger cell the defect may not keep it.", "O₂ is taken as no richer than at 1000 K and 1 bar, and all else is at 0 K. With the Fermi level less than 0.27 eV above the valence-band top, or less than 1.29 eV below the conduction-band bottom, its energy is below zero, so it would form until it had pushed the Fermi level back.", "By this method, the last hole at a charge of +4 is bound hardly more deeply, if at all, than one that traps itself in the perfect crystal, which gains 0.51 eV with its self-interaction avoided. So it may belong or pass to the host, and that charge may not be stable. Its structure at a charge of +4 and +3 isn't described here, and may differ by bonds that are broken or made. Each charge's spin was chosen at a k-point that splits degenerate levels, and in PBEsol unless another came close there, so a higher one may be the true one. Only the nearest neighbours are listed, so longer bonds may be left out. In such a compound of Ta, HSE06's gap may be too wide as well as too narrow, and the levels' depths err with it. The edges' error also passes into the formation energies of charged states, and of those with a shallow or localised carrier."]}, "run_times": {"this_property": ["Our DFT code, r²SCAN single point, 11 runs: from 4 s (14 atoms, 60 k-points) to 2.4 min (70 atoms, 1 k-point, spin-polarised, charged cell) on 4 vCPUs, summing to 15 min.", "Our DFT code, HSE06 single point with band energies (14 atoms, 36 k-points, bands at 7 k-points): 61 s on 16 vCPUs (AMD EPYC).", "Our DFT code, r²SCAN single point with band energies (14 atoms, 120 k-points, bands at 4 k-points): 8 s on 4 vCPUs (AMD EPYC).", "Our DFT code, r²SCAN DFPT Γ-point phonons, permittivity and Born charges with their ground state (14 atoms, 60 k-points, further k-points of its own for the field's response): 23 s on 16 vCPUs (AMD EPYC).", "pydefect, finite-size charge corrections, 93 runs: 1 to 3 s each on 4 vCPUs, summing to 3.5 min.", "Its runs, timed or not, include those on the perfect crystal, and any on an element, but not those behind its hull of competing phases."]}}